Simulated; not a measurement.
{"formula": "RhSb3", "space_group": "Im-3", "property": "relaxed structure and ground state", "method": {"name": "SCAN", "program": "VASP 6.6.1", "in_general": "The crystal is relaxed with density functional theory in VASP, a plane-wave PAW code, using SCAN, a meta-GGA functional, with spin. DFT starts from a learned potential's guess (PET-MAD or PET-OMat) where that lies near the starting structure, and from the starting structure too where the guess goes far. A few collinear magnetic orders are tried wherever a moment survives, and the relaxation keeps the starting symmetry unless such an order lowers it. All this is at 0 K, for perfectly ordered crystals, without zero-point energy, spin–orbit coupling, a Hubbard U or long-range dispersion forces. VASP gives the energies, forces and stresses, and our own optimiser moves the atoms and the cell, with the stress corrected for the finite cutoff."}, "values": {"volume_Å3_per_atom": 24.77, "density_g_per_cm3": 7.85, "formation_energy_eV_per_atom": -0.471, "band_gap_eV": 0.0, "magnetic_order": "none"}, "structure": {"cell": {"a": 9.255}, "sites": [["Rh", "8c", 0.25, 0.25, 0.25], ["Sb", "24g", 0, 0.155, 0.3389]], "relaxed_in": "SCAN", "starting_structure": "a measured one from the Crystallography Open Database", "before_relaxation": {"space_group": "Im-3", "cell": {"a": 9.232}, "sites": [["Rh", "8c", 0.25, 0.25, 0.25], ["Sb", "24g", 0, 0.1517, 0.342]]}}, "measured": ["Measured at an unlisted temperature: a = 9.232 Å (Acta Chemica Scandinavica A 28, 99, 1974; COD 9015265). The relaxed volume is 0.8% larger. In the measured cell, the relaxed fractional coordinates put every atom within 0.05 Å of its measured place."], "notes_on_the_results": {"notes": ["Relaxed RhSb₃: space group Im-3, 16 atoms in the primitive cell, 24.77 Å³ per atom, 7.85 g/cm³", "Neighbours: Rh has 6 Sb at 2.61 Å [octahedron, angles 85 to 95°]. Sb has 2 Rh at 2.61 Å (125° apart) and 2 Sb at 2.87 and 2.98 Å.", "Formation energy: −0.471 eV per atom, from fcc Rh (space group Fm-3m) and rhombohedral Sb (space group R-3m).", "Magnetism: no moments survive from a start with parallel spins.", "Band gap (SCAN): none, or under 0.05 eV, as the valence and conduction bands touch or nearly do. They are at most 0.01 eV apart, and the search goes no further. The density of states at the Fermi level, averaged over about 0.1 eV, is under 0.02 per eV per atom."]}, "run_times": {"this_calculation": ["VASP, SCAN single point (16 atoms, 3×3×3 k-mesh, spin-polarised, light settings): 11 min on 4 vCPUs (AMD EPYC).", "VASP, SCAN single point (16 atoms, 5×5×5 k-mesh): 5.1 min on 16 vCPUs (Intel Xeon).", "The learned potential PET-OMat, finite-difference Hessian to precondition DFT's relaxation (16 atoms): 13 s on 4 vCPUs (AMD EPYC).", "VASP, SCAN relaxation (16 atoms, 4×4×4 k-mesh, 3 steps): 11 min on 16 vCPUs (AMD EPYC).", "VASP, SCAN single point with band energies (16 atoms, 5×5×5 k-mesh, bands at 85 k-points): 17 min on 16 vCPUs (AMD EPYC).", "Together these used 9.6 vCPU-hours."]}}